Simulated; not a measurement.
{"formula": "Ga4SnSb2Se", "space_group": "I-42m", "property": "lattice thermal conductivity", "of": {"temperature_K": 300}, "method": {"name": "the phonons' Boltzmann equation with three-phonon, four-phonon and isotope scattering, and wave-like tunnelling between branches, on forces from r²SCAN+rVV10", "program": "The DFT code, phono3py 4.13 and FourPhonon 1.3, with our own scripts for the force constants", "known_error": "In our test of r²SCAN near 300 K on 44 crystals that are bonded in three dimensions, it lay typically 13% above single crystals' measured values and 50% above polycrystals', and one in ten was off by a factor of 2."}, "notes": ["The crystal is taken as perfectly ordered, and any mixing of its elements on one kind of site, as in a solid solution, would usually lower the conductivity, and greatly if their masses differ widely.", "The conductivity is a mean over directions, for the perfect lattice as it is at 0 K, whether or not that survives to this temperature.", "The force constants were fitted to the forces in 140 randomly displaced supercells, with Born charges found by perturbation theory with r²SCAN.", "The strongest bonds set the cubic forces' share, which says little of a loosely held atom.", "The carriers' medians are weighted by the heat that each mode carries, and that of the free path needn't be the product of the other two. These medians follow whichever modes still carry the heat, so more scattering can raise them.", "Branches are counted from the lowest at each wavevector.", "The phonons' mesh has 1,210 wavevectors, and a listed mode's share of the heat is that of all its equivalent wavevectors together. The modes nearest Γ also stand for the longer waves that the mesh misses, so their shares, and those of the lowest frequencies, depend on the mesh.", "Tunnelling between branches is in the conductivity, and is left out of the shares of the heat and of the medians.", "The grains' walls are taken to scatter every phonon. The values by axis within one grain have the bulk crystal's tunnelling.", "Wavevectors q are in the reciprocal axes of the conventional cell.", "The values leave out spin–orbit coupling.", "The remaining notes are on the crystal's structure and ground state.", "The ground state's two gaps alone don't show whether spin–orbit coupling has inverted the bands.", "With spin–orbit coupling a gap in r²SCAN+rVV10 is usually too narrow, unless the bands are inverted, so it needn't be nearer the real one than the gap without."], "caution": "The crystal's structure or ground state is in some doubt; see the notes after the results.", "values": {"conductivity_W_per_m_K": 11, "conductivity_by_axis_W_per_m_K": {"a": 12, "b": 12, "c": 9.6}, "isotopically_pure_conductivity_W_per_m_K": 11, "conductivity_in_100_nm_grains_W_per_m_K": 4.9, "conductivity_by_axis_within_one_100_nm_grain_W_per_m_K": {"a": 5.3, "b": 5.3, "c": 4.0}, "frequency_below_which_heat_is_carried_in_100_nm_grains_cm-1": {"50%": 56, "90%": 108}, "percent_of_heat_by_the_lowest_three_branches_in_100_nm_grains": 49, "lattice_thermal_diffusivity_mm2_per_s": 7.6, "isochoric_heat_capacity_MJ_per_m3_K": 1.44, "heat_carriers": {"median_free_path_nm": 150, "median_speed_km_per_s": 2.0, "median_lifetime_ps": 66, "percent_of_heat_capacity_that_carries_half_the_heat": 0.98}, "frequency_below_which_heat_is_carried_cm-1": {"50%": 35, "90%": 81}, "percent_of_heat_by_frequency_cm-1": {"0 to 20": 21, "20 to 40": 35, "40 to 60": 20, "60 to 80": 14, "80 to 100": 5, "100 to 120": 2, "over 120": 4}, "percent_of_heat_by_branch": {"1": 28, "2": 25, "3": 20, "4": 3, "5": 4, "6": 5, "7 to 24": 16}, "modes_that_carry_the_most_heat": [{"branch": 3, "at": "q = (1/11, 0, 0)", "equivalent_wavevectors": 4, "frequency_cm-1": 19, "speed_km_per_s": 3.8, "lifetime_ps": 340, "percent_of_heat": 5.0}, {"branch": 2, "at": "q = (1/11, 0, 0)", "equivalent_wavevectors": 4, "frequency_cm-1": 14, "speed_km_per_s": 2.6, "lifetime_ps": 500, "percent_of_heat": 3.6}, {"branch": 1, "at": "q = (1/11, 0, 1/5)", "equivalent_wavevectors": 8, "frequency_cm-1": 14, "speed_km_per_s": 1.9, "lifetime_ps": 490, "percent_of_heat": 3.2}, {"branch": 3, "at": "q = (0, 0, 1/5)", "equivalent_wavevectors": 2, "frequency_cm-1": 21, "speed_km_per_s": 3.8, "lifetime_ps": 360, "percent_of_heat": 3.0}, {"branch": 2, "at": "q = (1/11, 0, 1/5)", "equivalent_wavevectors": 8, "frequency_cm-1": 20, "speed_km_per_s": 2.6, "lifetime_ps": 220, "percent_of_heat": 2.8}, {"branch": 2, "at": "q = (1/11, 1/11, 1/5)", "equivalent_wavevectors": 8, "frequency_cm-1": 19, "speed_km_per_s": 1.9, "lifetime_ps": 380, "percent_of_heat": 2.3}, {"branch": 3, "at": "q = (1/11, 0, 1/5)", "equivalent_wavevectors": 8, "frequency_cm-1": 31, "speed_km_per_s": 4.0, "lifetime_ps": 75, "percent_of_heat": 2.2}, {"branch": 1, "at": "q = (1/11, 0, 0)", "equivalent_wavevectors": 4, "frequency_cm-1": 13, "speed_km_per_s": 2.5, "lifetime_ps": 290, "percent_of_heat": 1.9}], "heat_capacity_weighted_anharmonic_linewidth_percent_of_frequency": 0.78, "cubic_forces_at_classical_thermal_displacements_percent_of_harmonic": 18, "four_phonon_percent_of_heat_carrying_phonons_scattering": 13, "tunnelling_percent_of_conductivity": 1}, "structure": {"cell": {"a": 6.032, "c": 12.081}, "sites": [["Ga", "8i", 0.2473, 0.2473, 0.3778], ["Sn", "2a", 0, 0, 0], ["Sb", "4d", 0, 0.5, 0.25], ["Se", "2b", 0, 0, 0.5]], "relaxed_in": "r²SCAN+rVV10", "starting_structure": "a calculated one from the Alexandria database"}, "ground_state": {"method": "r²SCAN+rVV10", "program": "dft", "energy_above_hull_meV_per_atom": 47, "magnetic_order": "none"}, "notes_on_the_results": {"notes": ["The conductivity would be 16% higher without four-phonon scattering, and 1% lower in the relaxation-time approximation.", "Our own correction for the longest sound waves, which phono3py's mesh samples poorly, gives 12% of the conductivity.", "By the fitted force constants, the lowest optical mode at Γ is 55 cm⁻¹, moving the atoms mostly perpendicular to c, with 46% of its kinetic energy on Ga, 27% on Sb and 20% on Sn; and the lowest mode of the waves that double the cell, at q = (1/2, 1/2, 0), is 41 cm⁻¹, moving the atoms mostly perpendicular to c, with 62% of its kinetic energy on Sb and 38% on Ga.", "A separate calculation of its harmonic spectrum, by frozen waves, found no imaginary mode at its own wavevectors.", "The remaining notes are on the crystal's structure and ground state.", "In r²SCAN+rVV10, a gap as narrow as this crystal's is often half the real one, or less."]}, "run_times": {"this_property": ["Drawing of randomly displaced supercells: 1 s on 4 vCPUs (AMD EPYC).", "r²SCAN+rVV10 single point, 144 runs: from 13 s (32 atoms, 16 k-points) to 60 s (40 atoms, 60 k-points) on 16 vCPUs (AMD EPYC), summing to 63 min.", "r²SCAN DFPT permittivity and Born charges with their ground state (8 atoms, 200 k-points, further k-points of its own for the field's response): 15 min on 4 vCPUs (AMD EPYC 7R43).", "phono3py and FourPhonon, phonon Boltzmann transport with three-phonon scattering and randomly sampled four-phonon processes, after a fit of force constants to given forces (8 atoms, 1,210 three-phonon q-points): 2.6 min on 16 vCPUs (AMD EPYC).", "Together these used 18 vCPU-hours."]}}